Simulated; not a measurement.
{"material": "amorphous Si₀.₉Be₀.₁O₁.₁₆N₀.₅ on GaN", "family": "amorphous insulators on GaN and silicon carbide", "design": {"channel": "GaN", "host": "Si", "guest": "Be", "share": 0.1, "nitrogen": 0.3}, "what": "one cell of amorphous Si₀.₉Be₀.₁O₁.₁₆N₀.₅", "formula": "Be5N24O55Si43", "method": "Quenched from the melt with the learned potential PET-MAD, which also gave the vibrations, and relaxed with its cell in r²SCAN (our DFT code). The gap with vibrations is from one snapshot, so its difference from the gap at rest is noisy. A gap is at Γ. It passes over one filled level for every 20 anions, and up to as many empty ones that are spread over fewer than ten atoms. The optical permittivity is from r²SCAN in VASP.", "check_against_measurements": {"summary": "Barriers for holes were compared with 18 photoemission values from three groups, mostly of simple oxides on GaN. A change of insulator within one group's values was 0.63 eV off, against 1.03 eV for predicting no change, but among the metal oxides alone it was hardly better than predicting no change. Barriers for electrons failed the same check (1.6 eV off, no better than no change), and oxynitrides, the interface's own dipole and the other properties are unchecked.", "properties": {"barrier for holes": {"bar": "missed, with an error in a change of 0.63 eV, where 0.5 was allowed and predicting no change gives 1.03", "least_change_taken_as_resolved": "0.65 eV"}}, "failed": {"barrier for electrons": "an error in a change of 1.63 eV, against a bar of 0.50 and 1.60 for predicting no change"}}, "known_limit": "Against 12 measured cases on GaN and SiC, ten of this method's conduction edges were within about 0.8 eV, as often high as low. MgO's was about 3 eV too low, and that of an oxide of Al and Ti 1.5 eV too high. So a change in the barrier for electrons between insulators was no better than predicting none.", "caveats": ["By our own rule, a cell is partly crystallised if its cations' strongest Bragg peak is over half a perfect crystal's. Glassy ones have 0.15 to 0.4 of it, and some lie between.", "The hybrid's gaps of these glasses can miss those of real films by about 2 eV either way. Silica's is 9.9 eV against a measured 8.9 (Afanas'ev and Stesmans, 2000), and MgO's barriers on GaN are 2.3 eV for holes and 0.1 for electrons, against a measured 1.2 and 2.8 (Supardan and colleagues, 2019)."], "quench_ps": 13.8, "partly_crystallised": false, "density_g_cm3": 2.395, "optical_permittivity_zz": 2.571, "gap_ev": {"r2scan": 4.67, "hse06": 5.691, "dielectric_dependent_pbe0": 7.784, "dielectric_dependent_pbe0_with_vibrations": 7.48}, "cations": {"Be": {"anions_around": 3.2, "median_bond_angstrom": 1.614}, "Si": {"anions_around": 3.977, "median_bond_angstrom": 1.654}}, "largest_force_left_ev_angstrom": 0.035, "structure_from_learned_potential": {"lattice_angstrom": [[11.977, 0.0, 0.0], [0.0, 11.977, 0.0], [0.0, 0.0, 11.977]], "sites_fractional": [["Be", 0.1057, 0.5575, 0.5377], ["N", 0.5704, 0.8541, 0.0725], ["O", 0.1419, 0.6726, 0.4583], ["Si", 0.0744, 0.5597, 0.7756], ["Si", 0.9312, 0.7923, 0.5851], ["Si", 0.3928, 0.0806, 0.4679], ["O", 0.5856, 0.1428, 0.737], ["Si", 0.6456, 0.099, 0.2028], ["O", 0.0021, 0.2903, 0.3503], ["O", 0.5194, 0.0511, 0.2109], ["N", 0.8984, 0.1471, 0.485], ["N", 0.1892, 0.9022, 0.4281], ["Si", 0.9612, 0.2762, 0.4814], ["N", 0.6012, 0.6274, 0.1586], ["Si", 0.6698, 0.5728, 0.2747], ["N", 0.5104, 0.6665, 0.9512], ["Be", 0.8318, 0.6463, 0.7668], ["N", 0.2585, 0.3623, 0.0095], ["N", 0.7107, 0.7934, 0.4627], ["O", 0.2251, 0.8953, 0.779], ["O", 0.6192, 0.7719, 0.7714], ["Si", 0.5858, 0.7359, 0.4324], ["O", 0.6268, 0.2343, 0.2181], ["O", 0.9259, 0.9679, 0.1558], ["O", 0.1137, 0.0963, 0.351], ["N", 0.7484, 0.0575, 0.3031], ["O", 0.6898, 0.4449, 0.2313], ["O", 0.1193, 0.4501, 0.844], ["Si", 0.1553, 0.5808, 0.3507], ["Si", 0.1583, 0.0359, 0.4642], ["O", 0.2813, 0.3807, 0.2215], ["O", 0.3751, 0.8582, 0.9294], ["Si", 0.7116, 0.325, 0.5318], ["Si", 0.3518, 0.9296, 0.814], ["Si", 0.3097, 0.9022, 0.3475], ["N", 0.8172, 0.5062, 0.7353], ["Si", 0.9392, 0.0148, 0.5126], ["Si", 0.0823, 0.6606, 0.1228], ["O", 0.3495, 0.1877, 0.1412], ["O", 0.0646, 0.0329, 0.56], ["Si", 0.1726, 0.7943, 0.5188], ["O", 0.3252, 0.7786, 0.3119], ["N", 0.5048, 0.4374, 0.9774], ["Si", 0.384, 0.4084, 0.6527], ["Si", 0.5474, 0.7616, 0.1816], ["Si", 0.606, 0.1001, 0.6115], ["O", 0.4085, 0.158, 0.3579], ["O", 0.0259, 0.8165, 0.8505], ["Si", 0.7768, 0.1486, 0.4123], ["N", 0.176, 0.6648, 0.773], ["Si", 0.5336, 0.3436, 0.8774], ["O", 0.7881, 0.6249, 0.3139], ["Si", 0.8155, 0.7465, 0.373], ["O", 0.4416, 0.45, 0.3371], ["O", 0.5208, 0.2145, 0.924], ["N", 0.6904, 0.1769, 0.5268], ["N", 0.6228, 0.3706, 0.4276], ["O", 0.3098, 0.9949, 0.2457], ["O", 0.4136, 0.7482, 0.1296], ["Si", 0.3555, 0.4861, 0.2427], ["O", 0.8675, 0.707, 0.6623], ["Be", 0.3701, 0.4459, 1.0], ["O", 0.1099, 0.5473, 0.0471], ["O", 0.9837, 0.6062, 0.8626], ["O", 0.2968, 0.4983, 0.7019], ["Si", 0.6671, 0.9387, 0.0099], ["Be", 0.7391, 0.8853, 0.5574], ["O", 0.9397, 0.966, 0.3834], ["Si", 0.4129, 0.7736, 0.6366], ["Si", 0.1906, 0.3475, 0.4941], ["O", 0.0636, 0.6113, 0.2538], ["O", 0.4534, 0.3569, 0.7605], ["O", 0.6574, 0.3797, 0.6402], ["O", 0.9262, 0.7419, 0.4539], ["N", 0.6052, 0.9776, 0.878], ["O", 0.7868, 0.8746, 0.0212], ["O", 0.4643, 0.4718, 0.5609], ["N", 0.4458, 0.8944, 0.7109], ["O", 0.2682, 0.0942, 0.518], ["N", 0.5898, 0.5955, 0.3972], ["O", 0.6653, 0.3614, 0.8476], ["N", 0.8598, 0.3675, 0.5409], ["O", 0.2983, 0.3323, 0.5784], ["Si", 0.3953, 0.1009, 0.2346], ["Si", 0.8796, 0.8403, 0.1182], ["N", 0.8658, 0.9211, 0.5857], ["Si", 0.526, 0.4751, 0.4407], ["Si", 0.9025, 0.4663, 0.6357], ["Si", 0.691, 0.4509, 0.7503], ["O", 0.6846, 0.0561, 0.08], ["O", 0.8167, 0.7166, 0.8747], ["O", 0.2742, 0.5877, 0.281], ["Si", 0.524, 0.5587, 0.0493], ["Si", 0.1149, 0.2251, 0.31], ["O", 0.4037, 0.5295, 0.1219], ["O", 0.1909, 0.7369, 0.1267], ["O", 0.6462, 0.9622, 0.6369], ["O", 0.1372, 0.2357, 0.1769], ["O", 0.408, 0.9506, 0.4307], ["O", 0.554, 0.7957, 0.3097], ["N", 0.1541, 0.476, 0.4455], ["O", 0.2998, 0.5456, 0.9172], ["O", 0.2902, 0.7722, 0.5835], ["Si", 0.1249, 0.8011, 0.7583], ["Si", 0.6746, 0.3309, 0.3004], ["O", 0.0765, 0.2927, 0.5531], ["N", 0.9654, 0.7354, 0.0627], ["Si", 0.5239, 0.1009, 0.852], ["N", 0.0733, 0.8058, 0.6213], ["Si", 0.8598, 0.9634, 0.2764], ["O", 0.5014, 0.7502, 0.5376], ["Si", 0.3021, 0.6021, 0.7878], ["Si", 0.5848, 0.9014, 0.7534], ["Si", 0.9429, 0.7253, 0.9162], ["Be", 0.2945, 0.7287, 0.1992], ["N", 0.4158, 0.6772, 0.7457], ["N", 0.0298, 0.5238, 0.644], ["O", 0.4832, 0.1056, 0.5606], ["O", 0.6053, 0.5545, 0.7699], ["O", 0.2163, 0.2731, 0.3856], ["Si", 0.2549, 0.2867, 0.1283], ["N", 0.8216, 0.8262, 0.2524], ["Si", 0.5426, 0.664, 0.8116], ["O", 0.7861, 0.2708, 0.3507], ["Si", 0.1829, 0.4708, 0.9618], ["Si", 0.4599, 0.7904, 0.005], ["O", 0.3935, 0.0571, 0.8423]]}, "structure_after_r2scan": {"lattice_angstrom": [[12.165, -0.035, -0.185], [-0.035, 12.079, 0.153], [-0.185, 0.153, 11.653]], "sites_fractional": [["Be", 0.0982, 0.5585, 0.5403], ["N", 0.5734, 0.8525, 0.0737], ["O", 0.1432, 0.6676, 0.4577], ["Si", 0.0724, 0.5672, 0.7781], ["Si", 0.9353, 0.7944, 0.5821], ["Si", 0.3899, 0.0639, 0.4583], ["O", 0.5739, 0.1448, 0.7282], ["Si", 0.64, 0.1014, 0.2022], ["O", 0.003, 0.2874, 0.3528], ["O", 0.5157, 0.0516, 0.2041], ["N", 0.9001, 0.1478, 0.4908], ["N", 0.185, 0.8973, 0.4152], ["Si", 0.9613, 0.2757, 0.4872], ["N", 0.5985, 0.627, 0.1677], ["Si", 0.6735, 0.5723, 0.2839], ["N", 0.5119, 0.6647, 0.9535], ["Be", 0.8363, 0.647, 0.7654], ["N", 0.2586, 0.3719, 0.0169], ["N", 0.7156, 0.7944, 0.4661], ["O", 0.2272, 0.8983, 0.773], ["O", 0.6147, 0.7751, 0.7745], ["Si", 0.5932, 0.7319, 0.4416], ["O", 0.622, 0.2355, 0.2178], ["O", 0.9203, 0.9753, 0.1505], ["O", 0.1235, 0.0997, 0.3444], ["N", 0.7458, 0.0608, 0.3048], ["O", 0.6902, 0.4473, 0.2362], ["O", 0.1172, 0.4576, 0.8486], ["Si", 0.1497, 0.5738, 0.3499], ["Si", 0.1619, 0.0292, 0.4589], ["O", 0.3381, 0.3463, 0.2235], ["O", 0.3798, 0.858, 0.924], ["Si", 0.7133, 0.3228, 0.5379], ["Si", 0.3533, 0.9326, 0.8065], ["Si", 0.3042, 0.8856, 0.3383], ["N", 0.8159, 0.5078, 0.7389], ["Si", 0.9439, 0.0166, 0.5135], ["Si", 0.0812, 0.6683, 0.1209], ["O", 0.3326, 0.1644, 0.118], ["O", 0.0711, 0.0299, 0.5558], ["Si", 0.1715, 0.7905, 0.5121], ["O", 0.3131, 0.7592, 0.3101], ["N", 0.5031, 0.436, 0.9886], ["Si", 0.382, 0.4121, 0.6606], ["Si", 0.5487, 0.7597, 0.1858], ["Si", 0.6072, 0.0981, 0.6066], ["O", 0.3847, 0.139, 0.3414], ["O", 0.0294, 0.8219, 0.8449], ["Si", 0.7783, 0.1506, 0.4156], ["N", 0.176, 0.6687, 0.7735], ["Si", 0.5345, 0.3447, 0.8886], ["O", 0.7904, 0.6299, 0.3147], ["Si", 0.8148, 0.7515, 0.3717], ["O", 0.4396, 0.4747, 0.3515], ["O", 0.5245, 0.2119, 0.927], ["N", 0.6962, 0.1769, 0.5322], ["N", 0.619, 0.3668, 0.4314], ["O", 0.3137, 0.9679, 0.2238], ["O", 0.4156, 0.751, 0.1282], ["Si", 0.357, 0.4742, 0.2451], ["O", 0.8729, 0.7061, 0.6578], ["Be", 0.3696, 0.4512, 0.0046], ["O", 0.1088, 0.5544, 0.0493], ["O", 0.9831, 0.6151, 0.8621], ["O", 0.2973, 0.5036, 0.7037], ["Si", 0.6649, 0.9412, 0.0099], ["Be", 0.7457, 0.8858, 0.5612], ["O", 0.9411, 0.9754, 0.3793], ["Si", 0.4129, 0.7752, 0.6325], ["Si", 0.1844, 0.3493, 0.5049], ["O", 0.0595, 0.6217, 0.2541], ["O", 0.4508, 0.3588, 0.7714], ["O", 0.6618, 0.3774, 0.6472], ["O", 0.9294, 0.7489, 0.4479], ["N", 0.6006, 0.981, 0.8761], ["O", 0.7838, 0.8802, 0.0132], ["O", 0.4686, 0.4699, 0.5723], ["N", 0.4446, 0.8978, 0.703], ["O", 0.2742, 0.0773, 0.5208], ["N", 0.6061, 0.592, 0.4144], ["O", 0.6636, 0.3675, 0.8606], ["N", 0.8599, 0.3652, 0.546], ["O", 0.2944, 0.3358, 0.5894], ["Si", 0.3863, 0.0824, 0.2167], ["Si", 0.8773, 0.8476, 0.1141], ["N", 0.8715, 0.9218, 0.5866], ["Si", 0.5319, 0.4764, 0.4523], ["Si", 0.8998, 0.4664, 0.6404], ["Si", 0.6908, 0.4538, 0.7568], ["O", 0.6818, 0.0568, 0.0806], ["O", 0.8192, 0.7236, 0.8688], ["O", 0.2533, 0.5505, 0.2702], ["Si", 0.5226, 0.5579, 0.0576], ["Si", 0.1176, 0.231, 0.3137], ["O", 0.4018, 0.5334, 0.1262], ["O", 0.1903, 0.7414, 0.1149], ["O", 0.6493, 0.9627, 0.638], ["O", 0.1435, 0.2542, 0.1804], ["O", 0.4017, 0.9347, 0.4242], ["O", 0.55, 0.7901, 0.317], ["N", 0.1387, 0.4732, 0.4518], ["O", 0.2997, 0.552, 0.9224], ["O", 0.2913, 0.7721, 0.5767], ["Si", 0.1282, 0.8045, 0.7557], ["Si", 0.6704, 0.3309, 0.3021], ["O", 0.0752, 0.2896, 0.5643], ["N", 0.9647, 0.7458, 0.0615], ["Si", 0.5207, 0.1032, 0.849], ["N", 0.0764, 0.806, 0.6153], ["Si", 0.8557, 0.97, 0.2728], ["O", 0.5062, 0.748, 0.5421], ["Si", 0.3014, 0.6072, 0.7884], ["Si", 0.5814, 0.9033, 0.7518], ["Si", 0.9441, 0.7346, 0.9116], ["Be", 0.2961, 0.7381, 0.1828], ["N", 0.4151, 0.6795, 0.7457], ["N", 0.0234, 0.5271, 0.6467], ["O", 0.4949, 0.0944, 0.5339], ["O", 0.6073, 0.5582, 0.7694], ["O", 0.2153, 0.2807, 0.3942], ["Si", 0.2645, 0.281, 0.1277], ["N", 0.8171, 0.8338, 0.2491], ["Si", 0.5424, 0.6638, 0.8117], ["O", 0.7835, 0.2736, 0.3526], ["Si", 0.1832, 0.4791, 0.9685], ["Si", 0.4651, 0.7894, 0.0014], ["O", 0.392, 0.0592, 0.8364]]}, "run_times": ["r²SCAN and HSE06 on the channel's crystal in our DFT code (4 atoms): 11 s on 16 vCPUs (Intel Xeon).", "melt, quench and vibrations of the glass with PET-MAD, 6 runs (127 atoms): 2,268 to 2,309 s each on 4 vCPUs (AMD EPYC).", "r²SCAN relaxation of the glass in our DFT code, 6 runs (127 atoms): 237 to 465 s each on 16 vCPUs (Intel Xeon).", "levels of the glass in our DFT code, once with HSE06 and twice with dielectric-dependent PBE0, 6 runs (127 atoms): 302 to 449 s each on 16 vCPUs (Intel Xeon).", "melt and quench of the insulator on the channel with PET-MAD, 10 runs (306 atoms): 873 to 1,960 s each on 16 vCPUs (AMD EPYC, Intel Xeon).", "r²SCAN relaxation of the stack in our DFT code, 10 runs (396 atoms): 443 to 1,094 s each on 16 vCPUs (Intel Xeon)."]}